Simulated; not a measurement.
{"formula": "Ba2Nb5O9", "space_group": "P4/mmm", "property": "a calculation that gave no result", "of": {"calculation": "a search for hops corrected by DFT", "settings": {"ion": "O", "by": "interstitial", "directions": 1}}, "method": {"name": "a search for hops corrected by DFT, for the crystal as relaxed in r²SCAN", "program": "UPET 0.3.1, and the DFT code"}, "structure": {"cell": {"a": 4.179, "c": 12.246}, "sites": [["Ba", "2g", 0, 0, 0.1681], ["Nb", "1c", 0.5, 0.5, 0], ["Nb", "2e", 0, 0.5, 0.5], ["Nb", "2h", 0.5, 0.5, 0.337], ["O", "1b", 0, 0, 0.5], ["O", "2f", 0, 0.5, 0], ["O", "2h", 0.5, 0.5, 0.1606], ["O", "4i", 0, 0.5, 0.3273]], "relaxed_in": "r²SCAN", "starting_structure": "a measured one from the Crystallography Open Database"}, "ground_state": {"method": "r²SCAN", "program": "dft", "energy_above_hull_meV_per_atom": 0, "magnetic_order": "none"}, "notes_on_the_results": {"notes": ["No barrier is given for interstitial O, since DFT didn't settle the saddle in 10 steps from the learned potential's structure. The search ran in the learned potential PET-MAD, in a supercell of 128 atoms that repeats every 11.8 Å, with the crystal's lattice held. The interstitial is neutral, since the crystal is a metal. As the potential relaxes it in this supercell, without DFT, the interstitial can rest in several forms. Form A is at (0.50, 0.50, 0.50), with 6 Nb at 2.13 to 2.26 Å and 12 O at 2.94 to 3.00 Å. Form B, which is 1.02 eV higher, is a pair of O atoms 2.22 Å apart that share one O3 site. Form C, which is 1.40 eV higher, is at (0.18, 0.18, 0.38), with 3 Nb at 2.01 Å and 1 Ba at 2.80 Å. Form D, which is 2.33 eV higher, is a pair of O atoms 2.12 Å apart that share one O1 site. Energies are counted from the interstitial's lowest form, and the potential's values, in the same supercell, are in brackets. Those, and the lengths of the hops, come from structures that the potential relaxed and DFT didn't. The interstitial's hop calculated in r²SCAN is one from form B to form B, in which 4 atoms move together, by 2.16, 2.16, 1.11 and 1.11 Å, with its saddle at 0.59 eV (1.55). DFT's steps broke off before they had settled the saddle at 0.59 eV, so that energy is only the last step's, and is no result. The potential's own energies, on structures that it relaxed and DFT didn't, give 1.55 eV in this supercell. Taken as they stand, DFT's give a path along a, or along a like direction in a separate row at 0.59 eV. That figure comes from a run that broke down, so it is no result. In the supercell the potential has 1.55 eV for the saddle that limits its own easiest path, and on the same structures, with no atom moved, a second potential, PET-OMat, has 0.62 eV."]}, "run_times": {"this_calculation": ["The learned potential PET-MAD, relaxations and nudged elastic bands for an interstitial's hops (129 atoms, at least 20 paths, minima and saddles relaxed again with 257 atoms): 2.1 h on 16 vCPUs (Intel Xeon).", "The learned potential PET-MAD, finite-difference Hessian to precondition DFT's steps, 2 runs (129 atoms): 3.2 to 3.3 min each on 4 vCPUs (Intel Xeon).", "r²SCAN single point, 14 runs (129 atoms, 36 k-points): 78 s to 5.0 min each on 16 vCPUs (AMD EPYC), summing to 43 min.", "Together these used 45 vCPU-hours."]}}